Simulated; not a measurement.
{"title": "The residual resistivity of Mo (bcc) with Ta on sites of Mo, 6.0 for each 100 of all its sites", "composition, at.%": {"Mo": 94.0, "Ta": 6.0}, "the perfect crystal": "Mo (bcc), Im-3m (229)", "series": ["The residual resistivity of Mo (bcc) with Ta on sites of Mo", "The residual resistivity of Mo (bcc) with defects, about 6 for each 100 of all the crystal's sites", "The residual resistivity of metals with Ta on sites of the host, about 6 for each 100 of all the crystal's sites"], "method": "The Kubo–Greenwood formula, summed by our own script on the levels and velocities of plane-wave PAW DFT in VASP 6.6.1, in r²SCAN, PBEsol and LDA, all on structures that PBEsol relaxed at 400 eV on 2×2×2 k-points. Each method has one self-consistent run on each cell, on 8 other inequivalent k-points, at 400 eV, with a Gaussian smearing of 0.1 eV and the PBE PAW datasets Mo and Ta. The runs have no spin, and no moments were tried. A periodic cell conducts perfectly by itself, so each one's conductivity, as a mean over directions, was summed with an added scattering rate η of 0.1 to 0.5 eV (a Lorentzian's half width), and fitted to 1/(ρ + aη) + cη. The result is the cells' mean ρ, and the extrapolation is our own. The atoms are at rest, so it leaves out phonons, as well as grain boundaries, surfaces, spin–orbit coupling and localisation beyond the cell.", "structures found by": "Three supercells of different shapes each had 200 Mo sites. In each, 12 random Mo atoms were replaced by Ta. Each cell was shaken and relaxed on the learned potential PET-MAD, and PBEsol then relaxed its atoms and its cell. The disorder is frozen in, and wasn't annealed. We didn't calculate whether the crystal would hold so much, or would hold it in this form, so a real film may instead have other defects, clusters or a second phase.", "our tests": "We compared about 680 of our results with about 3 defects for each 100 sites, in PBEsol, with the dilute limit by another method and program, which they needn't match exactly. In hosts with ample carriers, about 530 defects with no spin gave a median of 0.99 times that limit, with four fifths between 0.78 and 1.22 times, and all between 0.3 and 2.5. Another 70 weak scatterers, whose limit is under 5 µΩ·cm, gave 0.8 to 2.3 times, and 34 that were run with spin 0.2 to 1.9. In semimetals and other hosts with few carriers, 46 gave 0.1 to 3.3 times. That leaves out the cases that we call unresolved and ten whose guests lay in another place, and no larger amount was compared. The functionals share these errors, so their spread is no bound on them.", "lab check": "This method narrowly passed its lab check on crystals. r²SCAN (or PBEsol, for three with moments) was off by a factor of 1.32 on average, where our limit for passing is 1.35, against the measured residual resistivities of 21 crystals with 2 to 26% of vacancies or solutes. It gave 0.6 to 1.3 times the measured value, but 3.5 times for one nitride whose perfect crystal is unstable. It put in the right order all ten pairs that differ only in amount, and whose measured values differ by over 20%. None had interstitials or exchanged atoms, and none was of NiAl, TiN, Ru, Mo, Rh or Ir.", "doubts": ["Spin–orbit coupling, which these values lack, raised the resistivity of a lone defect of their sort by 25% in our other runs."], "results": {"r²SCAN": {"the residual resistivity, in µΩ·cm": 2.6, "the same from each cell alone, µΩ·cm": [3.0, 2.4, 2.4], "the same from η of 0.2 to 0.6 eV, µΩ·cm": 3.0, "the same for the perfect crystal, which should give zero, µΩ·cm": 0.1, "states at the Fermi level, per eV and atom": 0.48, "the perfect crystal's states there": 0.52}, "PBEsol": {"the residual resistivity, in µΩ·cm": 2.5, "the same from each cell alone, µΩ·cm": [2.8, 2.3, 2.3], "the same from η of 0.2 to 0.6 eV, µΩ·cm": 3.0, "the same for the perfect crystal, which should give zero, µΩ·cm": 0.1, "states at the Fermi level, per eV and atom": 0.51, "the perfect crystal's states there": 0.57}, "LDA": {"the residual resistivity, in µΩ·cm": 2.4, "the same from each cell alone, µΩ·cm": [2.7, 2.2, 2.3], "the same from η of 0.2 to 0.6 eV, µΩ·cm": 2.8, "the same for the perfect crystal, which should give zero, µΩ·cm": 0.1, "states at the Fermi level, per eV and atom": 0.52, "the perfect crystal's states there": 0.57}}, "the methods' range, as % of their mean": 8, "the resistivity over the number of defects for each 100 of all the sites, µΩ·cm": {"r²SCAN": 0.43, "PBEsol": 0.42, "LDA": 0.4}, "each element's rough share of the states at the Fermi level within the atoms' spheres, in r²SCAN, %": {"Mo": 95, "Ta": 5}, "the relaxed cells, in PBEsol": {"density, g/cm³": 10.9, "the perfect crystal's density, g/cm³": 10.5, "swelling over the perfect crystal with as many sites, % by volume (unsure by 0.5 points or more)": 0.8, "the largest principal strain of any cell against the perfect crystal, at equal volumes, % (unsure by up to 2 points)": 0.1, "rms move of the atoms from their sites, Å": 0.02, "shortest and typical distance from an atom of the first element to the nearest of the second, Å": {"Ta–Ta": [2.76, 3.23], "Ta–Mo": [2.68, 2.71], "Mo–Mo": [2.66, 2.69]}}, "the first cell": {"vectors, Å": [[-3.125, -6.258, -12.516], [3.133, -12.509, 6.252], [-14.103, -1.559, 4.701]], "atoms, Å": [["Mo", -9.39, -18.76, -3.13], ["Mo", -7.83, -17.21, -4.69], ["Mo", -6.26, -15.64, -6.26], ["Mo", -6.27, -18.77, -3.12], ["Mo", -3.11, -15.62, -6.27], ["Mo", -1.55, -14.06, -7.82], ["Mo", -1.56, -17.2, -4.7], ["Mo", -14.09, -14.07, -4.69], ["Mo", -12.52, -12.52, -6.24], ["Mo", -14.09, -17.2, -1.56], ["Mo", -12.52, -15.63, -3.12], ["Mo", -10.96, -14.07, -4.69], ["Mo", -9.4, -12.5, -6.25], ["Mo", -7.83, -10.94, -7.81], ["Mo", -6.27, -9.37, -9.37], ["Mo", -4.69, -7.82, -10.95], ["Mo", -12.54, -18.76, 0.0], ["Mo", -10.96, -17.2, -1.56], ["Mo", -9.4, -15.64, -3.13], ["Mo", -7.83, -14.07, -4.69], ["Mo", -6.25, -12.49, -6.24], ["Mo", -4.69, -10.94, -7.82], ["Mo", -3.12, -9.37, -9.37], ["Mo", -7.83, -17.2, -1.57], ["Mo", -6.28, -15.62, -3.12], ["Mo", -4.7, -14.07, -4.69], ["Mo", -3.12, -12.5, -6.26], ["Mo", -1.55, -10.95, -7.82], ["Mo", -4.7, -17.21, -1.57], ["Mo", -3.13, -15.64, -3.13], ["Mo", -1.56, -14.07, -4.71], ["Mo", 0.02, -15.66, -3.15], ["Mo", -15.67, -9.37, -6.24], ["Mo", -14.09, -7.81, -7.81], ["Mo", -14.09, -10.94, -4.68], ["Mo", -12.52, -9.38, -6.24], ["Mo", -10.95, -7.82, -7.82], ["Mo", -14.1, -14.07, -1.57], ["Mo", -12.53, -12.5, -3.12], ["Mo", -10.96, -10.94, -4.69], ["Mo", -9.39, -9.38, -6.26], ["Mo", -7.83, -7.82, -7.82], ["Mo", -6.25, -6.27, -9.37], ["Mo", -12.53, -15.63, 0.0], ["Mo", -10.96, -14.08, -1.56], ["Mo", -9.4, -12.52, -3.13], ["Mo", -7.83, -10.94, -4.69], ["Mo", -6.26, -9.38, -6.26], ["Mo", -4.7, -7.81, -7.82], ["Mo", -3.12, -6.26, -9.39], ["Mo", -10.97, -17.2, 1.57], ["Mo", -9.41, -15.63, -0.01], ["Mo", -7.83, -14.07, -1.57], ["Mo", -6.27, -12.5, -3.12], ["Mo", -4.7, -10.95, -4.69], ["Mo", -3.13, -9.38, -6.25], ["Mo", -1.56, -7.82, -7.82], ["Mo", -6.26, -15.62, -0.01], ["Mo", -4.71, -14.07, -1.56], ["Mo", -3.15, -12.49, -3.15], ["Mo", -1.56, -10.95, -4.7], ["Mo", -3.14, -15.65, 0.01], ["Mo", 0.01, -12.5, -3.15], ["Mo", 0.01, -15.65, 0.0], ["Mo", -14.1, -7.82, -4.68], ["Mo", -12.54, -6.26, -6.26], ["Mo", -14.1, -10.94, -1.56], ["Mo", -12.54, -9.38, -3.12], ["Mo", -10.96, -7.82, -4.7], ["Mo", -9.39, -6.27, -6.26], ["Mo", -12.54, -12.51, 0.0], ["Mo", -10.97, -10.96, -1.57], ["Mo", -9.4, -9.39, -3.14], ["Mo", -7.83, -7.82, -4.7], ["Mo", -6.26, -6.26, -6.25], ["Mo", -4.69, -4.7, -7.82], ["Mo", -12.52, -15.64, 3.12], ["Mo", -10.96, -14.07, 1.56], ["Mo", -9.4, -12.51, 0.0], ["Mo", -7.82, -10.96, -1.57], ["Mo", -6.26, -9.38, -3.13], ["Mo", -4.7, -7.82, -4.69], ["Mo", -3.13, -6.26, -6.27], ["Mo", -9.41, -15.63, 3.14], ["Mo", -7.83, -14.07, 1.56], ["Mo", -6.27, -12.51, 0.0], ["Mo", -4.7, -10.94, -1.57], ["Mo", -3.13, -9.38, -3.13], ["Mo", -1.57, -7.83, -4.7], ["Mo", -6.26, -15.62, 3.13], ["Mo", -4.7, -14.07, 1.57], ["Mo", -3.15, -12.5, 0.0], ["Mo", -1.57, -10.94, -1.58], ["Mo", -14.1, -10.94, 1.57], ["Mo", -1.57, -14.09, 1.57], ["Mo", 1.58, -14.09, 1.57], ["Mo", -15.67, -6.26, -3.12], ["Mo", -14.11, -7.81, -1.56], ["Mo", -12.55, -6.27, -3.12], ["Mo", -12.54, -9.38, 0.01], ["Mo", -10.99, -7.82, -1.58], ["Mo", -9.39, -6.26, -3.12], ["Mo", -7.83, -4.69, -4.7], ["Mo", -12.52, -12.49, 3.11], ["Mo", -10.98, -10.96, 1.57], ["Mo", -7.81, -7.82, -1.59], ["Mo", -6.26, -6.25, -3.13], ["Mo", -4.7, -4.7, -4.69], ["Mo", -10.96, -14.08, 4.68], ["Mo", -9.4, -12.51, 3.13], ["Mo", -7.82, -10.96, 1.57], ["Mo", -6.26, -9.39, 0.0], ["Mo", -4.69, -7.82, -1.57], ["Mo", -3.14, -6.27, -3.14], ["Mo", -1.57, -4.7, -4.7], ["Mo", -9.4, -15.64, 6.26], ["Mo", -7.82, -14.07, 4.68], ["Mo", -6.27, -12.51, 3.12], ["Mo", -4.7, -10.95, 1.56], ["Mo", -3.14, -9.38, -0.01], ["Mo", -1.56, -7.82, -1.58], ["Mo", -4.69, -14.07, 4.69], ["Mo", -3.14, -12.52, 3.13], ["Mo", -1.59, -10.94, 1.57], ["Mo", 0.0, -9.38, -0.01], ["Mo", -1.57, -14.08, 4.69], ["Mo", 0.0, -12.51, 3.13], ["Mo", -12.52, -12.5, 6.26], ["Mo", -14.1, -4.7, -1.56], ["Mo", -14.1, -7.83, 1.55], ["Mo", -12.54, -6.25, 0.0], ["Mo", -10.98, -4.68, -1.57], ["Mo", -12.53, -9.38, 3.14], ["Mo", -10.98, -7.82, 1.59], ["Mo", -7.82, -4.68, -1.57], ["Mo", -6.27, -3.13, -3.12], ["Mo", -10.97, -10.93, 4.68], ["Mo", -9.41, -9.38, 3.14], ["Mo", -7.81, -7.82, 1.59], ["Mo", -6.27, -6.25, 0.0], ["Mo", -4.71, -4.69, -1.57], ["Mo", -3.14, -3.12, -3.14], ["Mo", -10.97, -14.08, 7.84], ["Mo", -7.82, -10.93, 4.69], ["Mo", -6.28, -9.39, 3.12], ["Mo", -4.7, -7.82, 1.56], ["Mo", -3.15, -6.28, 0.0], ["Mo", -7.82, -14.07, 7.83], ["Mo", -6.27, -12.51, 6.25], ["Mo", -4.7, -10.95, 4.69], ["Mo", -3.13, -9.4, 3.11], ["Mo", -1.57, -7.81, 1.55], ["Mo", 0.02, -6.28, 0.0], ["Mo", -3.14, -12.52, 6.24], ["Mo", -1.57, -10.96, 4.7], ["Mo", 0.01, -12.51, 6.25], ["Mo", 1.58, -10.95, 4.7], ["Mo", -14.1, -4.68, 1.55], ["Mo", -12.54, -6.27, 3.12], ["Mo", -10.97, -4.68, 1.58], ["Mo", -9.4, -3.13, 0.0], ["Mo", -12.52, -9.36, 6.25], ["Mo", -10.96, -7.81, 4.71], ["Mo", -9.39, -6.26, 3.13], ["Mo", -7.82, -4.68, 1.58], ["Mo", -6.27, -3.13, 0.0], ["Mo", -10.97, -10.93, 7.84], ["Mo", -9.4, -9.38, 6.26], ["Mo", -7.83, -7.81, 4.71], ["Mo", -6.28, -6.24, 3.12], ["Mo", -4.7, -4.69, 1.57], ["Mo", -3.16, -3.11, 0.0], ["Mo", -1.57, -1.56, -1.56], ["Mo", -9.4, -12.5, 9.4], ["Mo", -7.82, -10.93, 7.83], ["Mo", -6.28, -9.39, 6.27], ["Mo", -3.13, -6.25, 3.13], ["Mo", 0.02, -3.1, 0.0], ["Mo", -1.57, -7.81, 4.7], ["Mo", 0.02, -6.26, 3.14], ["Mo", -12.54, -3.12, 3.13], ["Mo", -12.54, -6.25, 6.28], ["Mo", -9.39, -3.11, 3.13], ["Mo", -7.83, -1.57, 1.57], ["Mo", -7.83, -4.68, 4.7], ["Mo", -6.27, -3.13, 3.13], ["Mo", -4.7, -1.56, 1.57], ["Mo", -14.09, -20.31, -1.56], ["Ta", -4.69, -17.2, -4.69], ["Ta", -7.83, -17.2, 1.56], ["Ta", -1.58, -14.09, -1.59], ["Ta", 0.02, -12.5, 0.01], ["Ta", -9.4, -9.38, 0.0], ["Ta", -9.4, -6.25, 0.0], ["Ta", -9.39, -12.51, 6.26], ["Ta", -1.57, -4.69, -1.57], ["Ta", 0.0, -9.38, 3.13], ["Ta", -4.7, -7.82, 4.69], ["Ta", -1.57, -4.69, 1.57], ["Ta", -10.96, -4.69, 4.7]]}, "run_times": ["relaxations with the learned potential PET-MAD, and not DFT, 4 runs (200 atoms): 14 to 41 s each on 4 vCPUs (AMD EPYC, Intel Xeon).", "PBEsol relaxation, in VASP, 8 runs (200 atoms): 302 to 1,397 s each on 32 vCPUs (AMD EPYC).", "r²SCAN single point with optical matrix elements, in VASP, 6 runs (200 atoms): 1,937 to 3,272 s each on 32 vCPUs (AMD EPYC, Intel Xeon).", "PBEsol single point with optical matrix elements, in VASP, 6 runs (200 atoms): 1,168 to 2,307 s each on 32 vCPUs (AMD EPYC, Intel Xeon).", "LDA single point with optical matrix elements, in VASP, 6 runs (200 atoms): 1,130 to 2,893 s each on 32 vCPUs (AMD EPYC)."]}